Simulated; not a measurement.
{"formula": "CaSi2", "space_group": "R-3m", "property": "Raman spectrum", "method": {"name": "harmonic modes at Γ, from force constants by perturbation theory in r²SCAN", "program": "The DFT code, with our own scripts for the modes and their symmetries", "known_error": "In our tests on 8 metals, half of 23 measured Raman lines were met within 2.1%, but three were 13 to 15% off."}, "notes": ["Only a few kinds of bond are examined in naming a mode's motion, so it may also stretch others.", "The lines' areas aren't calculated.", "The k-points can move a metal's low modes far: in our tests a denser mesh raised one by half in one metal, and made a large imaginary one real in another."], "caution": "Some of these results are doubtful; see the notes after them.", "values": {"lines_allowed_by_symmetry": 6, "strongest_line_cm-1": null, "strongest_line_percent_of_area": null, "strongest_line_efficiency_1e-9_per_cm_per_sr": null, "total_efficiency_1e-9_per_cm_per_sr": null, "lines": [{"frequency_cm-1": 135, "symmetry": "Eg", "kinetic_energy_and_motion": "Ca 99%"}, {"frequency_cm-1": 201, "symmetry": "A1g", "kinetic_energy_and_motion": "Ca 91%"}, {"frequency_cm-1": 324, "symmetry": "A1g", "kinetic_energy_and_motion": "Si 91%"}, {"frequency_cm-1": 380, "symmetry": "A1g", "kinetic_energy_and_motion": "Si 100%"}, {"frequency_cm-1": 418, "symmetry": "Eg", "kinetic_energy_and_motion": "Si 100%; stretches Si–Si"}, {"frequency_cm-1": 452, "symmetry": "Eg", "kinetic_energy_and_motion": "Si 99%; stretches Si–Si"}], "optical_modes_by_where_symmetry_allows_them": {"Raman": "3A1g + 3Eg", "infrared": "2A2u + 2Eu"}}, "structure": {"cell": {"a": 3.867, "c": 30.38}, "sites": [["Ca", "6c", 0, 0, 0.0802], ["Si", "6c", 0, 0, 0.1824], ["Si", "6c", 0, 0, 0.3468]], "relaxed_in": "r²SCAN", "starting_structure": "a calculated one from the Materials Project"}, "measured": ["The measured highest Raman-active phonon that isn't an LO mode is about 415 cm⁻¹, by Raman spectroscopy, on a powder (Kozma et al., Small, 2024).", "A measured frequency includes anharmonicity, which a harmonic one leaves out, and a mode that the measurement doesn't see can lie higher."], "ground_state": {"method": "r²SCAN", "program": "dft", "energy_above_hull_meV_per_atom": 0, "magnetic_order": "none"}, "notes_on_the_results": {"notes": ["In r²SCAN the crystal has no gap, so any laser would be in resonance.", "A separate calculation of its harmonic spectrum, by frozen waves, found no imaginary mode at its own wavevectors."]}, "run_times": {"this_property": ["r²SCAN DFPT Γ-point phonons with their ground state (6 atoms, 784 k-points): 3.9 min on 16 vCPUs (Intel Xeon)."]}}